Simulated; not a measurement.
{"formula": "MgAsSe3", "space_group": "R-3", "property": "orbital make-up of the electronic states", "method": {"name": "r²SCAN+rVV10, with Löwdin's projections of the states", "program": "our DFT code", "known_error": "In our tests on 61 crystals, our DFT code and VASP agreed within 0.05 eV on a centre and 1 point on a share nine times in ten, but another choice of orbitals often changes a share by 10 to 60% of itself, and typically moves a centre by 0.1 eV, or by 0.3 for an early metal's d and 0.7 for a metal's p."}, "notes": ["Our DFT code projects the states on free atoms' orbitals, made orthogonal by Löwdin's method, and our own script averages over energy, so counts and shares are approximate.", "A shell's centre is the mean energy of the middle 80% of its filled states, over all its element's atoms, and its marks are the means around their 10% and 90% points. Its count includes its share of the bonds, so a formally empty shell has one too.", "Energies are from the valence-band top, and states are counted down to −17 eV. A shell may have gaps between its marks, so its centre is a mean and needn't be a level. Weight in a distant band can pull a mark far out, and the centre too.", "The shares of the highest filled and the lowest empty state are means over any states that are degenerate with them. Those within 0.3 eV can differ, since a flatter band nearby can outweigh that state.", "The rest of the states lies in shells that aren't named, such as most elements' outer s, or in no orbital, as between the atoms. Most metals' empty p shells aren't projected on, so their neighbours' counts and shares take in part of that weight.", "These states are calculated without spin–orbit coupling, which would split Se 4p.", "The remaining notes are on the crystal's structure and ground state.", "The gap in r²SCAN+rVV10 is typically 20 to 30% too narrow, by our tests."], "structure": {"cell": {"a": 6.5, "c": 20.369}, "sites": [["Mg", "6c", 0, 0, 0.1672], ["As", "6c", 0, 0, 0.4405], ["Se", "18f", 0.0018, 0.3468, 0.5861]], "relaxed_in": "r²SCAN+rVV10", "starting_structure": "a calculated one from the Alexandria database"}, "values": {"filled_shells": {"As 4s": {"electrons_per_atom": 1.5, "centre_eV": -12.08, "lower_mark_eV": -15.1, "upper_mark_eV": -7.2}, "As 4p": {"electrons_per_atom": 2.9, "centre_eV": null, "lower_mark_eV": null, "upper_mark_eV": -1.9}, "Se 4p": {"electrons_per_atom": 4.6, "centre_eV": -1.93, "lower_mark_eV": -4.9, "upper_mark_eV": -0.3}}, "shares_within_0.3_eV_of_the_valence_band_top_percent": {"Se 4p": 95, "As 4p": 2, "the rest": 3}, "shares_within_0.3_eV_of_the_conduction_band_bottom_percent": {"Se 4p": 67, "As 4s": 21, "As 4p": 5, "the rest": 7}, "shares_of_the_highest_filled_state_percent": {"Se 4p": 91, "As 4p": 4, "As 4s": 2, "the rest": 3}, "shares_of_the_lowest_empty_state_percent": {"Se 4p": 70, "As 4s": 21, "As 4p": 2, "the rest": 7}}, "ground_state": {"method": "r²SCAN+rVV10", "program": "our DFT code", "energy_above_hull_meV_per_atom": 53, "magnetic_order": "none"}, "notes_on_the_results": {"notes": ["Part of As 4p lies far down, among the s bands, which pull its lower mark down to −12.6 eV, and can pull its centre too, which comes out at −5.49 eV, so neither is given as a value."]}, "run_times": {"this_property": ["Our DFT code, r²SCAN+rVV10 single point with density of states (10 atoms, 5×5×5 k-mesh, 10×10×10 k-mesh for the density of states): 22 s on 16 vCPUs (AMD EPYC)."]}}